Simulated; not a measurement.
{"formula": "Ca3CrN4", "space_group": "Pnma", "property": "effective masses", "method": {"name": "r²SCAN without spin–orbit coupling or phonons, as the bare bands' conductivity masses, averaged over each edge's carriers at 300 K", "program": "The DFT code and BoltzTraP2 26.3.1", "known_error": "We have no test on the edges of a gap that may lie between d levels, whose masses depend strongly on the functional."}, "notes": ["A carrier's mass is the harmonic mean over directions.", "The distance to the next band is the least at one k-point, among the states within 0.1 eV of the edge.", "The remaining notes are on the crystal's structure and ground state.", "The gap in r²SCAN is typically 20 to 30% too narrow, by our tests."], "values": {"electron_mass_mₑ": 1.9, "electron_masses_by_direction_mₑ": {"along a": 1.4, "along c": 2.0, "along b": 2.7}, "electron_density_of_states_mass_mₑ": 2.0, "effective_density_of_conduction_states_at_300_K_per_cm3": 7.1e+19, "conduction_bottom_at": "Γ", "distance_to_the_next_conduction_band_eV": 0.21, "hole_mass_mₑ": 1.7, "hole_masses_by_direction_mₑ": {"along a": 1.1, "along b": 1.3, "along c": 7.9}, "hole_density_of_states_mass_mₑ": 2.5, "effective_density_of_valence_states_at_300_K_per_cm3": 9.6e+19, "valence_top_at": "Γ", "distance_to_the_next_valence_band_eV": 0.0}, "structure": {"cell": {"a": 7.024, "b": 8.342, "c": 7.388}, "sites": [["Ca", "4c", 0.1451, 0.25, 0.0559], ["Ca", "8d", 0.0583, 0.5442, 0.28], ["Cr", "4c", 0.2127, 0.25, 0.5089], ["N", "4c", 0.1925, 0.25, 0.7454], ["N", "4c", 0.4879, 0.25, 0.0826], ["N", "8d", 0.1686, 0.5773, 0.9488]], "relaxed_in": "r²SCAN", "starting_structure": "a calculated one from the Alexandria database"}, "ground_state": {"method": "r²SCAN", "program": "dft", "energy_above_hull_meV_per_atom": 61, "magnetic_order": "none"}, "notes_on_the_results": {"notes": ["The remaining notes are on the crystal's structure and ground state.", "The crystal lies 61 meV per atom above another structure of this formula, one built by analogy with a form of Sr₃CrN₄, in space group Pbca."]}, "run_times": {"this_property": ["r²SCAN single point with band energies, 6 runs (32 atoms, 24 k-points): from 12 s (bands at 30 k-points) to 61 s (bands at 320 k-points) on 16 vCPUs (AMD EPYC), summing to 3.9 min.", "r²SCAN single point with band energies (32 atoms, 24 k-points, bands at 1 k-point): 19 s on 4 vCPUs (AMD EPYC).", "BoltzTraP2, band interpolation and Boltzmann transport (32 atoms, 10 bands, 424 irreducible k-points): 12 s on 4 vCPUs (AMD EPYC).", "Together these used 64 vCPU-minutes."]}}